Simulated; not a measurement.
{"formula": "Cu2InAlTe4", "space_group": "I-42m", "property": "point defect", "of": {"defect": "Mg on Al's site"}, "method": {"name": "HSE06 supercell at one k-point, with the atoms held where r²SCAN+rVV10 left them after a search in PBEsol, and corrected for its size", "program": "VASP 6.6.1, with our DFT code for the band gap and the permittivities, and pydefect 0.10.1 for the correction"}, "notes": ["Charges from +1 to −1 were calculated, in a supercell of 48 atoms whose images lie 11.4 Å apart. There, at one mean-value k-point, away from Γ, VASP relaxed eight defect structures with PBEsol, and then, with r²SCAN+rVV10, the best at each charge that the defect held. A relaxation stops, often at its first step in the second functional, once it is predicted to gain under 4 meV more in the first or 8 meV in the second, and that gain is counted. One that runs out of steps may have up to 50 meV left. The size correction (after Kumagai and Oba) uses a static permittivity of 11.5 to 12.0 by axis.", "Only the nearest neighbours are listed, so longer bonds may be left out.", "A shallow level's depth isn't the hybrid's own, since the model takes its mass and permittivity from the study in r²SCAN.", "The remaining notes are on the crystal's structure and ground state.", "r²SCAN+rVV10 puts Cu's and Ag's filled d levels too high, so such a compound's gap is typically 0.6 to 1.1 eV too narrow, and can close.", "With spin–orbit coupling a gap in r²SCAN+rVV10 is usually too narrow, so it needn't be nearer the real one than the gap without."], "caution": "Some of these results are doubtful; see the notes after them.", "structure": {"cell": {"a": 6.1, "c": 12.197}, "sites": [["Cu", "4d", 0, 0.5, 0.25], ["In", "2a", 0, 0, 0], ["Al", "2b", 0, 0, 0.5], ["Te", "8i", 0.2372, 0.2372, 0.3638]], "relaxed_in": "r²SCAN+rVV10", "starting_structure": "a calculated one from the Alexandria database"}, "values": {"host_band_gap_eV": 1.19, "stable_charges": [0, -1], "transition_levels": [{"charges": "0/-1", "above_valence_band_eV": 0.05, "below_conduction_band_eV": 1.15, "kind": "shallow acceptor"}]}, "ground_state": {"method": "r²SCAN+rVV10", "program": "our DFT code", "energy_above_hull_meV_per_atom": 3, "magnetic_order": "none"}, "notes_on_the_results": {"notes": ["VASP then ran HSE06 on two of the defect's structures and on the perfect cell, with the atoms held. Those are the states that were stable in r²SCAN or might become so, and the hybrid hasn't tested any other charge. The valence-band top is the perfect cell's highest level, moved by r²SCAN's step from its k-point to the true top, and the gap of 1.2 eV is HSE06's by our DFT code. These values leave out spin–orbit coupling, which narrows the ground state's gap by 0.16 eV.", "As the Fermi level rises through the gap, the defect's charge goes from 0 to −1. (0/−1) is shallow: no deeper state of its hole was found, and a hydrogen-like model with a calculated band mass of 0.48 free-electron masses binds it by roughly 0.046 eV. No positive state was found to be stable in the gap.", "Counting from the valence-band top, the study from r²SCAN+rVV10's energies, in the same gap, has (0/−1) shallow, about 0.046 eV from the valence-band top by a hydrogen-like model.", "At a charge of −1, it has 4 Te at 2.74 Å, where Al had 4 Te at 2.64 Å.", "In HSE06 some of the charge is in a band at a charge of 0, so that state is left out.", "These further numbers aren't settled. A state at a charge of 0 isn't counted, since some of the charge is in a band. If it is counted, then by HSE06's own states, at 0 and −1, (0/−1) lies 0.18 eV above the valence-band top. The energy of so spread a hole depends on the cell. At its one k-point, the perfect crystal's highest filled level lies 0.11 eV below the valence-band top, and the hole gains up to 0.10 eV by exchange with itself."], "on_the_method": {"known_error": "Only two deep acceptors' levels were checked, which were 0.06 and 0.13 eV deeper than measured."}}, "run_times": {"this_property": ["Our DFT code, r²SCAN single point, 2 runs (8 atoms): 9 s (75 k-points) and 13 s (200 k-points) on 4 vCPUs (AMD EPYC).", "Our DFT code, r²SCAN single point with band energies, 3 runs (8 atoms): from 9 s (5×5×5 k-mesh, bands at 7 k-points) to 28 s (5×5×5 k-mesh, bands at 70 k-points) on 4 vCPUs, summing to 46 s.", "Our DFT code, HSE06 single point with band energies (8 atoms, 75 k-points, bands at 2 k-points): 67 s on 16 vCPUs (AMD EPYC).", "Our DFT code, r²SCAN DFPT Γ-point phonons, permittivity and Born charges with their ground state (8 atoms, 200 k-points, further k-points of its own for the field's response): 75 s on 16 vCPUs (AMD EPYC).", "pydefect, finite-size charge corrections, 8 runs: 2 to 4 s each on 4 vCPUs (AMD EPYC), summing to 25 s.", "Its runs, timed or not, include those on the perfect crystal, and the semilocal search for the defect's structures."]}}